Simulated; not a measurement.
{"formula": "Pb2CdO2F2", "space_group": "C2/m", "property": "Bader charges", "method": {"name": "r²SCAN+rVV10, with Bader's analysis of the density", "program": "our DFT code", "known_error": "In our tests on over 100 crystals, our DFT code's and VASP's mean charges of an element differed by 0.01 e in the median, and by about 0.3 e at most, in perchlorates, where our DFT code's match a calculation with all the electrons."}, "notes": ["A Bader charge is not an oxidation state: in a salt it's usually smaller, and in an alloy it also counts how the atoms share the space.", "Our own script averages the atoms' charges, and gives any maximum of the density on a bond between two like atoms of a non-metal or metalloid to those atoms.", "The values leave out spin–orbit coupling.", "The remaining notes are on the crystal's structure and ground state.", "The gap in r²SCAN+rVV10 is typically 20 to 30% too narrow, by our tests."], "values": {"mean_charges_e": {"Pb": 1.34, "Cd": 1.37, "O": -1.22, "F": -0.81}, "mean_basin_volumes_Å3": {"Pb": 24.7, "Cd": 15.0, "O": 14.3, "F": 14.4}}, "structure": {"cell": {"a": 11.197, "b": 3.609, "c": 6.859, "beta": 118.46}, "sites": [["Pb", "4i", 0.1903, 0, 0.6712], ["Cd", "2a", 0, 0, 0], ["O", "4i", 0.1809, 0, 0.3159], ["F", "4i", 0.3826, 0, 0.0527]], "relaxed_in": "r²SCAN+rVV10", "starting_structure": "a calculated one from the Open Quantum Materials Database"}, "ground_state": {"method": "r²SCAN+rVV10", "program": "our DFT code", "energy_above_hull_meV_per_atom": 28, "magnetic_order": "none"}, "run_times": {"this_property": ["Our DFT code, r²SCAN+rVV10 single point with Bader charges (7 atoms, 320 k-points): 15 s on 4 vCPUs (AMD EPYC)."]}}